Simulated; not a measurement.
{"formula": "SrNi2P2", "space_group": "I4/mmm", "property": "relaxed structure and formation energy", "method": {"name": "r²SCAN", "program": "dft", "known_error": "On compounds other than oxides and halides in our tests, it missed measured formation enthalpies by 0.06 eV per atom and volumes by 1.6% on average. Its competing phases and elements may have used any of our builds. Put on one zero, their energies agreed within 0.13 meV per atom in nine of ten, but about one magnetic run in fifty ended in another state."}, "notes": ["The hull is built from a list of measured and predicted phases of these elements, in the same method. Most of those were relaxed by a learned potential and then loosely by DFT, which in a few left the potential's cell as it was.", "In our tests the cohesive energies of 22 transition metals missed by 0.4 eV per atom on average, and a compound carries its elements' errors in proportion.", "The states at the Fermi level are averaged over about 0.1 eV.", "The formation energy is relative to fcc Sr (ferromagnetic in r²SCAN, unlike the real metal; the moments lower that metal by about 8 meV per Sr atom), ferromagnetic fcc Ni and black P (measured enthalpies usually start from red P or else from white P, which lies higher)."], "values": {"formation_energy_eV_per_atom": -0.872, "energy_above_hull_meV_per_atom": 0, "cohesive_energy_eV_per_atom": 4.45, "band_gap_eV": 0.0, "states_at_fermi_level_per_eV_per_atom": 0.59, "unenhanced_sommerfeld_coefficient_mJ_per_K2_per_mol_of_atoms": 1.38, "density_g_per_cm3": 5.28, "volume_Å3_per_atom": 16.78, "magnetic_order": "none", "dimensions_of_bonding": 3, "is_polar": false, "nearest_neighbours_Å": {"Ni–P": 2.23, "Sr–P": 3.22}, "neighbours": {"Sr": "8 P at 3.22 Å [SrP₈ cube; 2 more P at 3.87 Å]", "Ni": "4 P at 2.23 Å and 4 Ni at 2.75 Å [NiP₄ tetrahedron, angles 104 to 121°]", "P": "4 Ni at 2.23 Å and 4 Sr at 3.22 Å"}, "shortest_distances_of_other_pairs_Å": {"Sr–Ni": 3.39, "Sr–Sr": 3.89}, "lowest_mixture_of_other_formulas": [{"formula": "SrNi5P3", "space_group": "Cmcm", "share_of_atoms": 0.72, "formation_energy_eV_per_atom": -0.764, "structure_is_from": "the Materials Project"}, {"formula": "Sr3P4", "space_group": "Fdd2", "share_of_atoms": 0.28, "formation_energy_eV_per_atom": -1.147, "structure_is_from": "the Materials Project"}], "energy_above_that_mixture_meV_per_atom": -1}, "measured": ["Measured on SrNi2P2 (Immm): band gap 0 eV (a metal, no gap).", "Measured on SrNi2P2 (phase not stated): band gap 0 eV (a metal, no gap)."], "structure": {"cell": {"a": 3.888, "c": 11.101}, "sites": [["Sr", "2a", 0, 0, 0], ["Ni", "4d", 0, 0.5, 0.25], ["P", "4e", 0, 0, 0.3485]], "relaxed_in": "r²SCAN", "before_relaxation": {"source": "a calculated one from the Materials Cloud three-dimensional crystals database, as copied in the data set Massive Atomic Diversity", "space_group": "I4/mmm", "cell": {"a": 3.962, "c": 9.564}, "sites": [["Sr", "2a", 0, 0, 0], ["Ni", "4d", 0, 0.5, 0.25], ["P", "4e", 0, 0, 0.3672]]}}, "notes_on_the_results": {"notes": ["DFT reaches this structure both by itself and after a learned potential has taken the relaxation's first steps. No distortion of lower symmetry was looked for, except any that an order of spins or orbitals brings, so the crystal may be unstable against one.", "Through its 8 P, Sr shares faces with 4 Sr, edges with 4 Sr and 8 Ni, and corners with 16 Ni. Through its 4 P, Ni shares edges with 4 Sr and 4 Ni, and corners with 8 Sr and 4 Ni (Ni–P–Ni 121°).", "Another structure of this formula, one from the Materials Project in space group Immm, lies 8 meV per atom above the crystal.", "The relaxed crystal is itself among the listed phases, one built by analogy with a form of SrFe₂P₂.", "No lower state came from starting with parallel or opposed spins."]}, "run_times": {"relaxation_and_ground_state": ["r²SCAN single point, 13 runs: from 5 s (5 atoms, 392 k-points, light settings) to 13 s (10 atoms, 200 k-points, spin-polarised, light settings) on 4 vCPUs (AMD EPYC), summing to 1.9 min.", "r²SCAN relaxation, 3 runs (5 atoms): from 5 s (200 k-points, 2 steps) to 10 s (200 k-points, 10 steps) on 4 vCPUs (AMD EPYC), summing to 24 s.", "r²SCAN single point with band energies (5 atoms, 512 k-points, bands at 210 k-points): 13 s on 4 vCPUs (AMD EPYC).", "Together these used 9.9 vCPU-minutes."]}}